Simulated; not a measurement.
{"title": "HBr splitting its H–Br bond, from starts over Ti and N, on bare TiN(100)", "sort": "an etchant's dissociation", "process": "chemical etching, by neutral molecules or atoms in a vacuum, with no ions, light or solvent", "equation": "the surface + HBr(g) → Br (on 1 Ti) + H (on 1 N)", "notation": "A star marks an atom that is bound to the rest of the solid, a dot a dangling bond, and (g) one molecule or atom in the gas.", "surface": "bare TiN(100).", "molecules": ["HBr, hydrogen bromide"], "series": [{"series": "A molecule parts over two of the surface's atoms (the proton's relay: none; the surface: bare TiN(100); the atoms to which its halves are drawn: Ti and N)", "what_changes": "the etchant", "here": "HBr"}, {"series": "A molecule parts over two of the surface's atoms (the etchant: HBr; the proton's relay: none; the atoms to which its halves are drawn: a cation and N)", "what_changes": "the surface and its site", "here": "bare TiN(100); Ti and N"}], "method": {"slab": "The slab was cut from the bulk crystal, with 4 atomic layers. The lowest 2 are held at the bulk's places. For this record DFT relaxed all but the 52 held atoms of the slab's 104 (Ti₅₂N₅₂), in a periodic cell of 10.77 by 10.77 Å at 90° (1.16 nm²) that is 22.5 Å high.", "dft": "Plane-wave PAW DFT, with a cutoff of 510 eV (around which the plane waves fade out), a 3×3 mesh of k-points centred on Γ, Gaussian smearing of 0.2 eV and a dipole correction. Each gas is one molecule in a box, at the same cutoff. Structures were converged on r²SCAN+rVV10's own forces, to 0.03 eV/Å unless a doubt says otherwise, by our optimiser, in which a learned potential only chooses the next point. Each energy is then a single point with a search for lower electronic states, magnetic ones included. The values in rev-vdW-DF2 and RPBE are such single points on r²SCAN+rVV10's structures, and not those methods' own minima or saddles. RPBE has no dispersion term, so can put a state that dispersion binds, as it does a large adsorbed molecule, far too high.", "search": "Paths were searched with the potential PET-MAD (PET-MAD-S 1.6, learned from r²SCAN without spin), with D3(BJ) added. From 4 choices of reacting atoms it relaxed 80 poses with the bonds half made, tried to climb from 3 of them to saddles, and drove the bonds from 10 other starts, and found 10 paths, repeats included. One of the lowest paths was then tried in DFT. A lower path, or another reaction altogether, may exist. Any barrier between the gas and the path's start wasn't searched for in DFT. Beside those counts, a second search from 23 new starts, with another learned potential, offered DFT no further path.", "zero_point_terms": "They are harmonic, from the vibrations of 12 atoms at and around the reacting bonds, with all the others held."}, "known_errors": ["This sort of step hasn't been checked against measurements. Where 17 saddles from the same search were set against experiments, mostly for small molecules on silicon and metals, r²SCAN+rVV10's energy from the gas was off by 0.38 eV on average (70% of their mean size), and too low in 16. In a related check of 14 measured bonds of H, O, Cl and I atoms to metals, r²SCAN+rVV10 overbound by a mean 12% (28% in the four with a halogen), where RPBE erred by 5%.", "In a random 44 steps with a whole barrier, a harder search from another seed moved that by a mean 0.04 eV (3%), and lowered no highest saddle by over 0.05 eV, but in two it found only a barrier 0.3 or 0.5 eV (5 or 48%) higher. Of eight with a partial or stray path, it lowered one by 1.05 eV (75% of those barriers' mean). Of 11 with no barrier, it gave a saddle in one. ", "Energies are electronic ones, extrapolated to no smearing, with no zero-point, thermal or entropy terms and no spin–orbit coupling. They hold for this slab and coverage, and the slab's size wasn't varied for this case.", "In tests on other adsorbates, a slab of six layers bound them less strongly than this one, by a mean 0.09 eV in r²SCAN+rVV10 (1 to 11%)."], "doubts": ["Some of these results are doubtful; see the notes after them."], "reacting_bonds": {"mechanism_searched": "The molecule's Br is drawn towards Ti, but may end elsewhere. Its H is drawn towards N, but may end elsewhere.", "site_and_mechanism": "over two bonded atoms", "bonds_to_break": ["Br105–H106"], "pairs_that_the_search_drew_together": ["Ti79–Br105", "N102–H106"]}, "outcome": "No barrier was found along this path. DFT followed it downhill to the reacted state. It starts 0.20 eV below the reactants apart, with the gas's nearest atom 3.1 Å from one of the surface's.", "values": [{"quantity": "barrier from the path's start to its end", "definition": "No saddle was found, in r²SCAN+rVV10. The other methods didn't test that.", "eV": {"r²SCAN+rVV10": 0.0}}, {"quantity": "reaction energy", "definition": "The energy of the path's end less that of the reactants apart. It's negative where the step releases energy. The product is the minimum in which this path ends, and may not be the lowest.", "eV": {"r²SCAN+rVV10": -1.58, "rev-vdW-DF2": -1.32, "RPBE": -0.87}, "agreement": "The slab's 2 methods with dispersion agree on the sign, and span 0.26 eV, or 16% of r²SCAN+rVV10's value. RPBE, without dispersion, has the same sign as r²SCAN+rVV10.", "zero_point_term_to_add_eV": {"r²SCAN+rVV10": 0.12}}], "notes": ["RPBE's values are less sure, since the program warned of the path's end (density in vacuum)."], "states": {"about": "All of these are r²SCAN+rVV10's, unless a key names another method. An atom's number is its place in the cell, and a bonded neighbour is any atom within about 1.3 times the sum of the covalent radii, which at a saddle can be a mere contact. Energies count from the surface before the step, with any arriving gas far away. Stiff vibrations are the harmonic ones above 1300 cm⁻¹, of the atoms around the reacting bonds alone. Where a molecule has no bound empty level, its LUMO is a state of its box. A d band's centre is taken from 10 eV below the Fermi level to 5 eV above. The dipole is the whole cell's, and is positive where its positive end is on top.", "in_order": [{"state": "the surface before the step", "is": "a minimum", "bonded_neighbours_Å": {"Ti79": "N66 2.00, N104 2.12, N101 2.12, N92 2.12, N102 2.12", "N102": "Ti80 2.12, Ti89 2.12, Ti81 2.12, Ti79 2.12, Ti54 2.16"}, "bader_charges_e": {"Ti79": 1.84, "N102": -1.78}, "work_function_eV": 2.79, "d_band_centres_from_the_fermi_level_eV": {"Ti79": 0.6}, "dipole_e_Å": -0.14}, {"state": "the arriving gas", "is": "a molecule of HBr", "lengths_Å": {"Br105–H106": 1.42}, "stiff_vibrations_per_cm": [2637], "bonded_neighbours_Å": {"Br105": "H106 1.42", "H106": "Br105 1.42"}, "bader_charges_e": {"Br105": -0.13, "H106": 0.13}, "homo_lumo_gap_eV": {"r²SCAN+rVV10": 6.8}}, {"state": "the path's start", "is": "no minimum, but the point from which DFT's free relaxation began, as the potential's search placed it", "energy_eV": -0.2, "lengths_Å": {"Br105–H106": 1.42, "Ti79–Br105": 4.16, "N102–H106": 3.11}}, {"state": "the path's end", "is": "a minimum", "energy_eV": -1.58, "lengths_Å": {"Br105–H106": 2.38, "Ti79–Br105": 2.6, "N102–H106": 1.04}, "stiff_vibrations_per_cm": [3143], "bonded_neighbours_Å": {"Ti79": "N104 2.00, N66 2.12, N101 2.13, N92 2.14, N102 2.30, Br105 2.60", "N102": "H106 1.04, Ti81 2.17, Ti89 2.22, Ti80 2.22, Ti54 2.25, Ti79 2.30", "Br105": "Ti79 2.60", "H106": "N102 1.04"}, "bader_charges_e": {"Ti79": 1.9, "N102": -1.72, "Br105": -0.71, "H106": 0.39, "sum over the atoms from the gas": -0.32}, "work_function_eV": 3.74, "dipole_e_Å": -0.77}]}, "structures": {"about": "Positions in Å of the reacting groups and the atoms that hold them, with the vacuum along +z. The minima and saddles are r²SCAN+rVV10's. The slab is periodic in its plane, so two bonded atoms may be printed a cell apart.", "the path's start": "Ti54 8.70 10.35 10.23; N66 9.11 8.28 10.25; Ti79 9.11 8.28 12.25; Ti80 10.77 10.77 12.24; Ti81 8.28 12.43 12.24; Ti89 6.63 9.94 12.24; N92 11.19 8.70 12.39; N101 7.04 7.87 12.39; N102 8.70 10.36 12.42; N104 9.53 6.21 12.39; Br105 8.83 8.81 16.37; H106 8.73 9.93 15.49", "the path's end": "Ti54 8.70 10.34 10.23; N66 9.11 8.28 10.27; Ti79 9.13 8.16 12.38; Ti80 10.86 10.78 12.24; Ti81 8.27 12.52 12.23; Ti89 6.53 9.93 12.23; N92 11.20 8.70 12.34; N101 7.02 7.87 12.34; N102 8.69 10.41 12.48; N104 9.53 6.19 12.37; Br105 9.06 8.36 14.98; H106 8.73 10.19 13.50"}, "notes_on_the_results": {"doubts": ["The program warned of the electronic state or energy of the path's start (density in vacuum).", "The program warned of the electronic state or energy of the path's end (density in vacuum)."]}, "run_times": ["search for the step's paths with the learned potential PET-MAD and D3(BJ) (106 atoms): 316 s on 16 vCPUs (AMD EPYC).", "starts for a second search with the learned potential PET-MAD and D3(BJ) (106 atoms): 222 s on 8 vCPUs (AMD EPYC).", "searches for saddles and their ends with a learned potential, and not DFT (106 atoms): 6 s on one shared H100.", "r²SCAN+rVV10 relaxation, with the learned potential PET-MAD choosing the steps (104 atoms): 102 s on 16 vCPUs (AMD EPYC).", "r²SCAN+rVV10 single point, with a search for lower electronic states, 3 runs (104 to 106 atoms): 473 to 655 s each on 16 vCPUs (AMD EPYC).", "r²SCAN+rVV10 relaxation of a molecule in the DFT code, with the learned potential PET-MAD choosing the steps (2 atoms): 11 s on 8 vCPUs (AMD EPYC).", "r²SCAN+rVV10 single point of a molecule in the DFT code, with a search for lower electronic states (2 atoms): 13 s on 8 vCPUs (AMD EPYC).", "r²SCAN+rVV10 search for saddles and their ends in the DFT code, with the learned potential PET-MAD choosing the steps (106 atoms): 384 s on 16 vCPUs (AMD EPYC).", "rev-vdW-DF2 single point of a molecule in the DFT code, with a search for lower electronic states (2 atoms): 11 s on 8 vCPUs (AMD EPYC).", "RPBE single point of a molecule in the DFT code, with a search for lower electronic states (2 atoms): 6 s on 8 vCPUs (AMD EPYC).", "rev-vdW-DF2 single point, with a search for lower electronic states, 2 runs (104 to 106 atoms): 268 to 280 s each on 16 vCPUs (AMD EPYC).", "RPBE single point, with a search for lower electronic states, 2 runs (104 to 106 atoms): 257 to 278 s each on 16 vCPUs (AMD EPYC).", "r²SCAN+rVV10 force constants by finite differences in the DFT code, 2 runs (104 to 106 atoms): 1,469 to 2,357 s each on 16 vCPUs (AMD EPYC).", "r²SCAN+rVV10 force constants by finite differences in the DFT code (2 atoms): 19 s on 8 vCPUs (AMD EPYC)."]}